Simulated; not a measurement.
{"formula": "RbBaDyBr6", "space_group": "P-31c", "property": "electric field gradients and quadrupole couplings", "method": {"name": "r²SCAN+rVV10", "program": "our DFT code", "known_error": "In our tests on 74 crystals, 83 quadrupole couplings of various elements lay typically 10% from the measured ones, and within 25% four times in five, though small ones can be far off."}, "notes": ["The gradients are for atoms at rest. Vzz is the tensor's principal value of largest size. A coupling is the size of eQVzz/h, for the isotope's tabulated quadrupole moment Q (Stone, IAEA, INDC(NDS)-0833, 2021).", "Any hyperfine field from the 4f moments of Dy is left out.", "The remaining notes are on the crystal's structure and ground state.", "Dy is calculated as trivalent, with its 4f electrons held in the core, so their moment and levels are left out. Its PAW file is pslibrary's, regenerated with an added f projector that was set by agreement with VASP.", "The gap in r²SCAN+rVV10 is usually too narrow, but the 4f levels that are left out, above all Pr's and Tb's, can really lie inside a wide gap, and make the real one narrower still."], "caution": "Some of these results are doubtful; see the notes after them.", "values": {"sites": {"Rb": {"Vzz_1e21_V_per_m2": 1.37, "asymmetry": 0.0, "isotope": "87Rb", "quadrupole_coupling_size_MHz": 4.42, "highest_NQR_line_MHz": 2.21}, "Ba": {"Vzz_1e21_V_per_m2": 5.05, "asymmetry": 0.0, "isotope": "137Ba", "quadrupole_coupling_size_MHz": 28.8, "highest_NQR_line_MHz": 14.4}, "Dy": {"Vzz_1e21_V_per_m2": null}, "Br": {"Vzz_1e21_V_per_m2": 7.49, "asymmetry": 0.82, "Vzz_axis": "towards a neighbouring Dy", "isotope": "79Br", "quadrupole_coupling_size_MHz": 55.9, "highest_NQR_line_MHz": 30.9}}}, "structure": {"cell": {"a": 7.943, "c": 13.219}, "sites": [["Rb", "2b", 0, 0, 0], ["Ba", "2c", "1/3", "2/3", 0.25], ["Dy", "2d", "2/3", "1/3", 0.25], ["Br", "12i", 0.0397, 0.3869, 0.6279]], "relaxed_in": "r²SCAN+rVV10", "starting_structure": "a calculated one from the Alexandria database"}, "ground_state": {"method": "r²SCAN+rVV10", "program": "our DFT code", "energy_above_hull_meV_per_atom": 65, "magnetic_order_without_4f_moments": "none"}, "notes_on_the_results": {"notes": ["In 10²¹ V/m², Vzz comes out as +0.13 (asymmetry 0.00) at Dy. That isn't given as a value, since the 4f electrons are frozen as a round shell, which leaves out their own gradient.", "By Löwdin's projections, Br's p orbital along the axis of Vzz holds 1.78 electrons, and the two across it 1.86 each on average. These counts move charge from anions to cations, so they compare only between sites with like neighbours, and to about 0.03 electron. In our tests an imbalance of under 0.2 electron followed the gradient poorly.", "Where the asymmetry is near 1, Vzz's sign and axis say little."]}, "run_times": {"this_property": ["Our DFT code, r²SCAN+rVV10 single point with electric field gradients (18 atoms, 75 k-points): 11 s on 16 vCPUs (Intel Xeon).", "Our DFT code, r²SCAN+rVV10 single point (18 atoms, 75 k-points): 20 s on 16 vCPUs (Intel Xeon).", "Together these used 8.3 vCPU-minutes."]}}